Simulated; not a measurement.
{"step": "H2O2* → OOH* + H*", "covered_by": "Me-amd*, 4 in the cell, or 2.5 a nm²", "abbreviations": {"Me-amd": "N,N'-dimethylacetamidinate, C4H9N2"}, "face": "Ir(111)", "about": "Part of a network of reactions for the thermal atomic layer deposition of Ir on itself. The slab was cut from the crystal at rev-vdW-DF2's lattice (a = 3.859 Å), and is 11.1 Å thick, with its lowest 67% of atoms held. In rev-vdW-DF2's tests of this slab with Cl, CO and an adatom, a finer k-mesh than the energies' moved an energy of adsorption by up to 0.02 eV (1.0%), a wider cell (where the site was the same) by 0.05 eV (2.3%), and more held layers by 0.06 eV (2.9%), where the percentages are of those energies' mean size.", "method": "Plane-wave PAW DFT in our DFT code. rev-vdW-DF2 made the structures and vibrations, from starts that learned potentials proposed, and r²SCAN+rVV10, optB88-vdW and RPBE are single points on those structures. optB88-vdW is close kin to rev-vdW-DF2, so their agreement shows little. RPBE has no dispersion, so it binds large fragments too weakly, to the slab and to each other. A star marks what is adsorbed. Energies are electronic, with no zero-point energy unless they say so. PET-MAD ran with D3 dispersion. The slab is Ir150, with its lowest 100 atoms held, in a cell of 1.61 nm² by 30 Å, with a dipole correction. Its k-mesh is 2×2 shifted for structures and 3×3 shifted for energies, which are extrapolated from a Gaussian smearing of 0.2 eV. Each energy had a search for lower electronic states. rev-vdW-DF2's also tested for a magnet, and the other methods have spin only where it found one. In a bond or a structure the slab's atoms are marked (s) and the layer's (l), and z is from the slab's highest atom under the layer alone. Atoms count as bonded within 1.22 times the sum of their covalent radii plus 0.1 Å, and hollows of different stacking aren't told apart. Wavenumbers are with the slab held still, so by the reduced mass the stretch of a bond to one of its atoms is too low, by up to about half where that atom is much the lighter. The layer is held still too, so the stretch of a heavy atom's bond to one of its light atoms can be several times too low. The layer's copies are spectators, and whatever the equation names is added to them. Every structure has that same count, which stay whole on the slab but are arranged anew, and its energy is taken against the layer alone, as its own search arranged it, which needn't be the lowest way. What is added can squeeze the spectators into the rest of a small cell, which can cost more than on a wide face at this coverage. Only a metal atom that is added, bare or in a complex, may bond to spectators, and not if one of its ligands is their like. Any other bond to one counts as another species, and so as another step. Whether such a layer would form, or last at a process's temperature, isn't tested here. Each reactant and product is at its lowest found, in a cell of its own with the whole layer.", "the_layer_alone_in_rev-vdW-DF2": {"copies_by_their_bonds": {"N to 1 Ir (×2)": 4}}, "search": "The learned potential PET-MAD began 18 scans and 40 guesses with the bonds half made, tried tops in 64 further arrangements of the spectators, and refined the lowest. DFT tried 3 of its lowest paths, and a lower one may exist. Moves between sites, of the spectators too, are taken to be faster than the step.", "known_errors": ["Against 15 barriers of small molecules on Ru, Rh, Ir and NiAl, derived from measurements (three are those of functionals that match molecular beams, one of them RPBE), the mean absolute error was 0.41 eV (46% of the mean size) in rev-vdW-DF2, 0.50 (55%) in r²SCAN+rVV10, 0.35 (39%) in optB88-vdW and 0.16 (18%) in RPBE. On average rev-vdW-DF2 put the 7 from the gas 0.56 eV (77%) too low, the 5 splittings on the surface 0.29 eV (31%) too low and the 3 recombinations 0.28 eV (22%) too high. In rev-vdW-DF2, 29 differences between them of over 0.2 eV (0.87 on average) were 58% off, and 86% had the right sign. So rev-vdW-DF2 missed our pass mark (0.2 eV and 25%, with differences under 50% off and 85% right in sign). RPBE met it. Trends between faces are barely tested. No measured case had a halogen, a precursor or a large ligand, or was on Mo or a silicide.", "That check is of clean faces. Among spectators only two values were checked, water's binding among O on Ru and CO's barrier to burning among O on Rh (with 0.44 of a layer, against the measured 0.5), and the mean absolute error was 0.18 eV (20% of the mean size) in rev-vdW-DF2, 0.33 (37%) in r²SCAN+rVV10, 0.18 (21%) in optB88-vdW and 0.27 (30%) in RPBE. These are too few for a pass.", "A lower arrangement may exist. A fragment that is no step's reactant has seldom had such a start.", "Of 161 random states and tops on covered faces, a search twice as long from another seed found one lower by over 0.1 eV for 29 (18%), by 1.12 eV at most, and only a higher one for 25. It found one for 1 of the 2 that had none.", "In 14 random cases with no spin in the narrower cells, VASP's r²SCAN+rVV10 gave the saddles' heights over their two ends within 0.008 eV of this program's on average (1.0% of their mean size), and 0.04 eV at worst."], "outcome": "The top is a saddle that was converged on DFT's forces, with a negative curvature along its mode. DFT relaxations from its two sides gave the structures before and after it. Those could stop at 0.05 eV/Å, so either may be a shelf and no true minimum.", "top_above_the_reactants_eV": {"covered": {"rev-vdW-DF2": 0.42, "r²SCAN+rVV10": 0.41, "optB88-vdW": 0.48, "RPBE": 0.7, "range": "0.29 eV, 58% of their mean size (0.07 eV without RPBE)"}, "clean": {"rev-vdW-DF2": 0.55, "r²SCAN+rVV10": 0.63, "optB88-vdW": 0.58, "RPBE": 0.63}}, "top_above_the_free_molecule_eV": {"covered": {"rev-vdW-DF2": -0.45, "r²SCAN+rVV10": -0.53, "optB88-vdW": -0.47, "RPBE": 0.27, "range": "0.80 eV, 186% of their mean size (0.08 eV without RPBE)", "signs": "differ, but only by RPBE's"}, "clean": {"rev-vdW-DF2": -0.11, "r²SCAN+rVV10": -0.22, "optB88-vdW": -0.09, "RPBE": 0.55}}, "top_above_the_products_eV": {"covered": {"rev-vdW-DF2": 0.54, "r²SCAN+rVV10": 0.65, "optB88-vdW": 0.58, "RPBE": 0.46, "range": "0.19 eV, 34% of their mean size (0.11 eV without RPBE)"}}, "reaction_energy_eV": {"covered": {"rev-vdW-DF2": -0.12, "r²SCAN+rVV10": -0.25, "optB88-vdW": -0.1, "RPBE": 0.24, "range": "0.49 eV, 276% of their mean size (0.15 eV without RPBE)", "signs": "differ, but only by RPBE's"}}, "rise_of_the_top_from_the_clean_face_eV": {"rev-vdW-DF2": -0.35, "r²SCAN+rVV10": -0.32, "optB88-vdW": -0.39, "RPBE": -0.28, "range": "0.11 eV, 33% of their mean size (0.07 eV without RPBE)", "signs": "agree"}, "rates": {"about": "By transition-state theory, at kT/h over the highest in free energy of the top and the two sides, with no tunnelling, diffusion or count of equivalent paths. Where two fragments meet, a constant is per site, and is to be multiplied by both coverages. The adsorbate's atoms vibrate harmonically on a rigid slab, with imaginary modes and those under 50 cm⁻¹ raised to that, which understates the entropy of what is loosely bound. They leave out the layer's own vibrations and the entropy of its arrangements.", "°C": [200, 300, 400], "forward": {"rev-vdW-DF2_zero_point_change_to_the_top_eV": -0.17, "rev-vdW-DF2_prefactor_over_the_top_at_300_°C_per_s": "4.7e+11", "log10_rate_constant_per_s": {"rev-vdW-DF2": [9.0, 9.5, 9.8], "r²SCAN+rVV10": [9.2, 9.6, 9.9], "optB88-vdW": [8.4, 9.0, 9.4], "RPBE": [6.1, 7.1, 7.8], "range": [3.1, 2.5, 2.1], "range_without_RPBE": [0.8, 0.6, 0.5]}}, "backward": {"rev-vdW-DF2_zero_point_change_to_the_top_eV": -0.07, "rev-vdW-DF2_prefactor_over_the_top_at_300_°C_per_s": "6.2e+12", "log10_rate_constant_per_s": {"rev-vdW-DF2": [7.7, 8.7, 9.3], "r²SCAN+rVV10": [6.6, 7.7, 8.5], "optB88-vdW": [7.3, 8.3, 9.0], "RPBE": [8.7, 9.4, 10.0], "range": [2.1, 1.7, 1.5], "range_without_RPBE": [1.1, 1.0, 0.8]}}, "from_the_gas": {"about": "Of an ideal gas that is trapped at every collision, and then either leaves or takes this step, on 15 sites a nm². It assumes a free way to where the path begins, which may be a ready hole in the layer, so the real chance may be orders of magnitude lower.", "collisions_per_site_and_s_at_10_Pa": [14000.0, 13000.0, 12000.0], "log10_chance_per_collision_if_the_way_in_is_free": {"rev-vdW-DF2": [0.0, 0.0, 0.0], "r²SCAN+rVV10": [0.0, 0.0, 0.0], "optB88-vdW": [0.0, 0.0, 0.0], "RPBE": [-4.9, -4.6, -4.3], "range": [4.9, 4.6, 4.3], "range_without_RPBE": [0.0, 0.0, 0.0]}}}, "in_rev-vdW-DF2": {"apart": {"H2O2*": "no bond to the slab", "H*": "H to 1 Ir", "OOH*": "O to 1 Ir"}, "along_the_path": {"before": {"eV_against_the_top_on_the_structures_mesh": -0.43, "parting_O3–H4_Å": 1.0, "bonded": "no bond to the slab"}, "top": {"eV_against_the_top_on_the_structures_mesh": 0.0, "parting_O3–H4_Å": 1.37, "bonded": "O to 1 Ir; H to 1 Ir"}, "after": {"eV_against_the_top_on_the_structures_mesh": -0.5, "parting_O3–H4_Å": 2.59, "bonded": "O to 1 Ir; H to 1 Ir"}}, "at_the_top": {"bonds_to_the_slab_Å": {"O3–Ir(s)": [2.17], "H4–Ir(s)": [1.79]}, "own_bonds_Å": {"O1–H2": 1.0, "O1–O3": 1.48}, "bader_charge_e": -0.33, "bader_charges_e": {"O1": -0.6, "H2": 0.51, "O3": -0.46, "H4": 0.22}, "work_function_eV": {"the_layer_alone": 3.1, "with_it": 3.26}, "wavenumbers_cm-1": "999i 104 118 216 264 283 353 699 780 1115 1326 3135", "to_the_nearest_spectators_Å": ["H4–H(l) 2.52", "H4–H(l) 2.54", "H2–H(l) 2.85"], "structure_Å": "O1 0.00 0.00 2.81; H2 -0.52 -0.43 2.07; O3 0.90 0.88 2.03; H4 0.21 1.90 1.44; Ir(s) 1.12 0.37 -0.07; Ir(s) -0.21 2.72 -0.09; H(l) 1.17 3.46 3.17; H(l) -1.25 3.20 3.06; H(l) -2.30 -2.64 2.25"}}, "notes": ["H2O2* is bound differently on the clean face (O to 1 Ir), so the two faces' values are of unlike states.", "Some of the clean face's values are from a cell of another width."], "doubts": ["The barrier to getting through the layer from the gas has no estimate here, and may be what limits this step.", "Some of these results are doubtful; see the notes after them."], "notes_on_the_results": {"doubts": ["In rev-vdW-DF2 2 of 4 starts of OOH* didn't stay as they were. The lowest of those became OH* + O*, 2.12 eV below the given state, which may be short-lived."]}, "run_times": ["a search for a fragment's layers with the learned potential PET-MAD (270 atoms): 10,262 s on 16 vCPUs (AMD EPYC).", "anneals by molecular dynamics, and relaxations with a learned potential, and not DFT (210 atoms): 48 s on one shared H100.", "relaxations with a learned potential, and not DFT (210 atoms): 1 s on one shared H100.", "rev-vdW-DF2 relaxation of a slab in our DFT code, 4 runs (210 atoms): 426 to 557 s each on 16 vCPUs (AMD EPYC).", "rev-vdW-DF2 single point on a slab in our DFT code, with a search for lower electronic states, 2 runs (210 to 214 atoms): 999 to 1,086 s each on 32 vCPUs (AMD EPYC, Intel Xeon).", "a search for a fragment's poses with the learned potential PET-MAD (154 atoms): 381 s on 16 vCPUs (AMD EPYC).", "a search for a step's saddles with the learned potential PET-MAD, 2 runs (154 to 214 atoms): 1,702 to 3,371 s each on 16 vCPUs (AMD EPYC, Intel Xeon).", "a search for a fragment's poses among spectators with the learned potential PET-MAD (214 atoms): 1,331 s on 16 vCPUs (AMD EPYC).", "rev-vdW-DF2 search for a saddle and its ends in our DFT code, with the learned potential PET-MAD choosing the steps (214 atoms): 3,880 s on 16 vCPUs (Intel Xeon).", "r²SCAN+rVV10 single point on a slab in our DFT code, with a search for lower electronic states, 2 runs (210 to 214 atoms): 388 to 612 s each on 32 vCPUs (AMD EPYC, Intel Xeon).", "optB88-vdW single point on a slab in our DFT code, with a search for lower electronic states, 2 runs (210 to 214 atoms): 150 to 194 s each on 32 vCPUs (AMD EPYC, Intel Xeon).", "RPBE single point on a slab in our DFT code, with a search for lower electronic states, 2 runs (210 to 214 atoms): 98 to 217 s each on 32 vCPUs (AMD EPYC, Intel Xeon).", "rev-vdW-DF2 single point on a slab in our DFT code, with a search for lower electronic states (210 atoms): 254 s on 16 vCPUs (Intel Xeon).", "rev-vdW-DF2 force constants of an adsorbate by finite differences in our DFT code (214 atoms): 2,108 s on 16 vCPUs (Intel Xeon)."]}